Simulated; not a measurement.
{"formula": "Na2MgUTe4", "space_group": "P2/m", "property": "band gap", "method": {"name": "HSE06, without phonons or spin–orbit coupling", "program": "dft", "known_error": "We have no test on such magnets, and in our tests on four magnetic dioxides of actinides HSE06 missed the measured gap by 0.3 eV on average."}, "notes": ["The least direct gap is taken within one spin.", "HSE06 with spin–orbit coupling isn't set up here for magnets.", "Spin–orbit coupling, which is left out, splits a partly filled f shell, and may change this gap markedly.", "Coordinates of k are in the reciprocal axes of the conventional cell.", "The remaining notes are on the crystal's structure and ground state.", "A partly filled 5f shell has several states in r²SCAN, and a calculation can end in one that is up to 0.1 eV per atom above the lowest, with another gap and another ranking of the magnetic orders. In our tests, r²SCAN's volumes for metals with moments on uranium ran from 4% too small to 7% too large.", "DFT can miss strong correlation in the 5f bands of uranium, so the real states at the Fermi level may be quite different.", "r²SCAN+rVV10 can give a metal moments that are too large, or that the real one lacks, and can choose the wrong order."], "caution": "The crystal's structure or ground state is in some doubt; see the notes after the results.", "structure": {"cell": {"a": 7.468, "b": 4.385, "c": 7.836, "beta": 109.05}, "sites": [["Na", "1a", 0, 0, 0], ["Na", "1e", 0.5, 0.5, 0], ["Mg", "1f", 0, 0.5, 0.5], ["U", "1g", 0.5, 0, 0.5], ["Te", "2m", 0.236, 0, 0.7243], ["Te", "2n", 0.2523, 0.5, 0.2633]], "relaxed_in": "r²SCAN+rVV10", "starting_structure": "a calculated one from the Alexandria database"}, "values": {"band_gap_eV": 1.6, "gap_type": "between opposite spins", "valence_top_at": "Γ", "conduction_bottom_at": "zone-boundary point k = (0, 0.5, 0)", "least_direct_gap_eV": 1.76, "least_direct_gap_at": "zone-boundary point k = (0, 0.5, 0)", "band_gap_with_spin_orbit_eV": null}, "ground_state": {"method": "r²SCAN+rVV10", "program": "dft", "energy_above_hull_meV_per_atom": 19, "band_gap_eV": 0.0, "band_gap_with_spin_orbit_eV": 0.0, "magnetic_order": "ferromagnetic", "kind_of_order_is_decided_in_this_method": false}, "notes_on_the_results": {"notes": ["The valence top is in the minority spin, and the conduction bottom in the other.", "The structure was relaxed as a metal's, since r²SCAN+rVV10 leaves it no gap.", "The remaining notes are on the crystal's structure and ground state.", "The ground state's moments on uranium are the spins alone, without the orbital moments that spin–orbit coupling brings. The real moments on uranium, and their order, may be quite different, and in many such metals they vanish.", "The magnetic order is undecided, since the lowest states are too close to rank with confidence."]}, "run_times": {"this_property": ["HSE06 single point with band energies, 2 runs (8 atoms, 72 k-points, bands at 8 k-points, spin-polarised): 18 to 78 min each on 16 vCPUs (Intel Xeon).", "PBEsol+U single point, 3 runs (8 atoms, 12 k-points, spin-polarised): 6 to 30 s each on 4 vCPUs (AMD EPYC), summing to 55 s.", "PBEsol+U search for the lowest filling of the orbitals (8 atoms, 12 k-points, spin-polarised, light settings): 2.0 min on 4 vCPUs (AMD EPYC).", "Together these used 26 vCPU-hours."]}}